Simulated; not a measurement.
{"formula": "YRhAl", "space_group": "P-62m", "property": "relaxed structure and formation energy", "method": {"name": "r²SCAN", "program": "dft", "known_error": "On alloys and other crystals with few anions or none in our tests, it missed measured formation enthalpies by 0.05 eV per atom and volumes by 1.5% on average. Its competing phases and elements may have used any of our builds. Put on one zero, their energies agreed within 0.13 meV per atom in nine of ten, but about one magnetic run in fifty ended in another state."}, "notes": ["The hull is built from a list of measured and predicted phases of these elements, in the same method. Most of those were relaxed by a learned potential and then loosely by DFT, which in a few left the potential's cell as it was.", "In our tests the cohesive energies of 22 transition metals missed by 0.4 eV per atom on average, and a compound carries its elements' errors in proportion.", "The states at the Fermi level are averaged over about 0.1 eV.", "A label such as Rh1 counts that element's sites, in the structure's order.", "The formation energy is relative to hcp Y (ferromagnetic in r²SCAN, unlike the real metal; the moments lower that metal by about 40 meV per Y atom), fcc Rh and fcc Al."], "values": {"formation_energy_eV_per_atom": -0.919, "energy_above_hull_meV_per_atom": 37, "cohesive_energy_eV_per_atom": 5.3, "band_gap_eV": 0.0, "states_at_fermi_level_per_eV_per_atom": 0.64, "unenhanced_sommerfeld_coefficient_mJ_per_K2_per_mol_of_atoms": 1.51, "density_g_per_cm3": 6.35, "volume_Å3_per_atom": 19.07, "magnetic_order": "none", "dimensions_of_bonding": 3, "is_polar": false, "nearest_neighbours_Å": {"Rh–Al": 2.6, "Y–Rh": 2.91}, "neighbours": {"Y": "5 Rh (4 at 2.91 and 1 at 2.94 Å), 6 Al (2 at 3.15 and 4 at 3.23 Å) and 4 Y at 3.68 Å", "Rh1": "6 Al at 2.60 Å and 3 Y at 2.94 Å", "Rh2": "3 Al at 2.76 Å and 6 Y at 2.91 Å", "Al": "4 Rh (2 at 2.60 and 2 at 2.76 Å), 2 Al at 2.92 Å and 6 Y (2 at 3.15 and 4 at 3.23 Å)"}, "shortest_distances_of_other_pairs_Å": {"Rh–Rh": 3.97}, "lowest_mixture_of_other_formulas": [{"formula": "Y2Rh2Al3", "space_group": "C2/m", "share_of_atoms": 0.583, "formation_energy_eV_per_atom": -0.9, "structure_is_from": "Alexandria"}, {"formula": "Y2Rh2Al", "space_group": "Immm", "share_of_atoms": 0.417, "formation_energy_eV_per_atom": -0.943, "structure_is_from": "Alexandria"}], "energy_above_that_mixture_meV_per_atom": -1}, "structure": {"cell": {"a": 7.07, "c": 3.966}, "sites": [["Y", "3f", 0.4156, 0, 0], ["Rh", "1a", 0, 0, 0], ["Rh", "2d", "1/3", "2/3", 0.5], ["Al", "3g", 0.7619, 0, 0.5]], "relaxed_in": "r²SCAN", "before_relaxation": {"source": "a calculated one from the Alexandria database", "space_group": "P-62m", "cell": {"a": 7.181, "c": 3.907}, "sites": [["Y", "3f", 0.4133, 0, 0], ["Rh", "1a", 0, 0, 0], ["Rh", "2d", "1/3", "2/3", 0.5], ["Al", "3g", 0.7571, 0, 0.5]]}}, "notes_on_the_results": {"notes": ["DFT reaches this structure both by itself and after a learned potential has taken the relaxation's first steps. No distortion of lower symmetry was looked for, except any that an order of spins or orbitals brings, so the crystal may be unstable against one.", "The crystal lies 37 meV per atom above another structure of this formula, one built by analogy with a form of HoRhAl, in space group Pnma. That structure has a formation energy of −0.956 eV per atom and 19.1 Å³ per atom, and is listed with 12 atoms in its primitive cell. On its own mesh of k-points, that structure's gap is zero in r²SCAN.", "The relaxed crystal is itself among the listed phases, one built by analogy with a form of YRhIn.", "No lower state came from starting with parallel or opposed spins."]}, "run_times": {"relaxation_and_ground_state": ["The learned potential PET-MAD, first guess at the structure, which DFT may not use (9 atoms): 11 s on 4 vCPUs (AMD EPYC).", "r²SCAN single point, 11 runs (9 atoms): from 12 s (225 k-points, spin-polarised, light settings) to 30 s (637 k-points) on 4 vCPUs, summing to 3.9 min.", "r²SCAN single point, 3 runs (18 atoms, spin-polarised, light settings): from 12 s to 20 s (both of those: 5×5×5 k-mesh) on 16 vCPUs, summing to 45 s.", "r²SCAN relaxation, 2 runs (9 atoms): 17 s (112 k-points, 4 steps) and 64 s (324 k-points, 12 steps) on 4 vCPUs (Intel Xeon).", "r²SCAN single point with band energies (9 atoms, 360 k-points, bands at 144 k-points): 10 s on 16 vCPUs (Intel Xeon).", "Together these used 37 vCPU-minutes."]}}